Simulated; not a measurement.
{"formula": "SrMgAg2Sn2", "space_group": "P-3m1", "property": "relaxed structure and formation energy", "method": {"name": "r²SCAN", "program": "dft", "known_error": "On alloys and other crystals with few anions or none in our tests, it missed measured formation enthalpies by 0.05 eV per atom and volumes by 1.5% on average. Its competing phases and elements may have used any of our builds. Put on one zero, their energies agreed within 0.13 meV per atom in nine of ten, but about one magnetic run in fifty ended in another state."}, "notes": ["A learned potential took the relaxation's first steps, and DFT finished it. No distortion of lower symmetry was looked for, except any that an order of spins or orbitals brings, so the crystal may be unstable against one.", "The values with spin–orbit coupling rest on a further run, with no atom moved. All the others leave it out.", "The hull is built from a list of measured and predicted phases of these elements, in the same method. Most of those were relaxed by a learned potential and then loosely by DFT, which in a few left the potential's cell as it was.", "In our tests the cohesive energies of 22 transition metals missed by 0.4 eV per atom on average, and a compound carries its elements' errors in proportion.", "The states at the Fermi level are averaged over about 0.1 eV.", "The formation energy is relative to fcc Sr (ferromagnetic in r²SCAN, unlike the real metal; the moments lower that metal by about 8 meV per Sr atom), hcp Mg, fcc Ag and grey Sn.", "Our list of phases has no other structure of this formula, so none was compared.", "r²SCAN puts grey tin, the reference for Sn, about 0.1 eV per atom too far below white tin, the metal (against the real difference in Mehl et al., arXiv:2010.07168). So a metal's formation energy can be about 0.1 eV too high for each Sn atom, as our fit to measured intermetallics also finds, with a wide scatter. That changes its energy above the hull only where elemental Sn is a competing phase."], "structure": {"cell": {"a": 4.694, "c": 7.755}, "sites": [["Sr", "1a", 0, 0, 0], ["Mg", "1b", 0, 0, 0.5], ["Ag", "2d", "1/3", "2/3", 0.3434], ["Sn", "2d", "1/3", "2/3", 0.7317]], "relaxed_in": "r²SCAN", "before_relaxation": {"source": "a calculated one from the Alexandria database", "space_group": "P-3m1", "cell": {"a": 4.733, "c": 7.747}, "sites": [["Sr", "1a", 0, 0, 0], ["Mg", "1b", 0, 0, 0.5], ["Ag", "2d", "1/3", "2/3", 0.3449], ["Sn", "2d", "1/3", "2/3", 0.7366]]}}, "values": {"formation_energy_eV_per_atom": -0.348, "energy_above_hull_meV_per_atom": 44, "cohesive_energy_eV_per_atom": 2.98, "band_gap_eV": 0.0, "states_at_fermi_level_per_eV_per_atom": 0.42, "unenhanced_sommerfeld_coefficient_mJ_per_K2_per_mol_of_atoms": 1.0, "density_g_per_cm3": 6.34, "volume_Å3_per_atom": 24.66, "magnetic_order": "none", "formation_energy_with_spin_orbit_eV_per_atom": -0.35, "band_gap_with_spin_orbit_eV": 0.0, "states_at_fermi_level_with_spin_orbit_per_eV_per_atom": 0.41, "dimensions_of_bonding": 3, "is_polar": false, "nearest_neighbours_Å": {"Ag–Sn": 2.77, "Mg–Ag": 2.97, "Sr–Sn": 3.42}, "neighbours": {"Sr": "6 Sn at 3.42 Å, 6 Ag at 3.80 Å and 2 Mg at 3.88 Å", "Mg": "6 Ag at 2.97 Å, 6 Sn at 3.25 Å and 2 Sr at 3.88 Å", "Ag": "4 Sn (3 at 2.77 and 1 at 3.01 Å), 3 Mg at 2.97 Å, 3 Ag at 3.64 Å and 3 Sr at 3.80 Å", "Sn": "4 Ag (3 at 2.77 and 1 at 3.01 Å), 3 Mg at 3.25 Å and 3 Sr at 3.42 Å"}, "lowest_mixture_of_other_formulas": [{"formula": "SrMgAgSn2", "space_group": "I-4m2", "share_of_atoms": 0.677, "formation_energy_eV_per_atom": -0.467, "structure_is_from": "OQMD"}, {"formula": "Mg3Ag13", "space_group": "P4mm", "share_of_atoms": 0.167, "formation_energy_eV_per_atom": -0.098, "structure_is_by_analogy": true}, {"formula": "SrAg2Sn2", "space_group": "I4/mmm", "share_of_atoms": 0.156, "formation_energy_eV_per_atom": -0.381, "structure_is_from": "the Materials Project"}], "energy_above_that_mixture_meV_per_atom": 44}, "notes_on_the_results": {"notes": ["No lower state came from starting with parallel or opposed spins."]}, "run_times": {"relaxation_and_ground_state": ["The learned potential PET-MAD, first guess at the structure, which DFT may not use (6 atoms): 18 s on 4 vCPUs (AMD EPYC).", "r²SCAN single point, 9 runs: from 9 s (6 atoms, 75 k-points, spin-polarised) to 20 s (12 atoms, 144 k-points, spin-polarised, light settings) on 4 vCPUs (AMD EPYC), summing to 2.0 min.", "r²SCAN single point, 2 runs (12 atoms, 144 k-points, spin-polarised, light settings): 13 to 14 s each on 16 vCPUs (AMD EPYC).", "r²SCAN relaxation (6 atoms, 320 k-points, 7 steps): 26 s on 4 vCPUs (AMD EPYC).", "r²SCAN single point with band energies (6 atoms, 375 k-points, bands at 190 k-points): 23 s on 4 vCPUs (AMD EPYC).", "r²SCAN single point with density of states (6 atoms, 144 k-points, 1,152-point k-mesh for the density of states): 11 s on 4 vCPUs (AMD EPYC).", "r²SCAN+SOC single point with density of states (6 atoms, 144 k-points, 1,152-point k-mesh for the density of states): 19 s on 16 vCPUs (AMD EPYC).", "Together these used 26 vCPU-minutes."]}}